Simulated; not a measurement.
{"series": "ScCp2Cl* → ScCp2* + Cl* (Cp is cyclopentadienyl, C5H5) on Al₃Sc(111)", "what_changes": "the layer that covers the face", "about": "These values are gathered from the members' own records, and the series may have further members that aren't given here. A pair of members is compared in the methods that have both. The methods disagree on it if two put it in opposite orders, each by more than any stated margin, and it's otherwise too close to tell if one is within that margin. Signs are counted likewise. A percentage is null where the mean size is within the margin. Agreement between methods doesn't show that they're right.", "quantities": [{"quantity": "the top above the free molecule, in eV", "methods_and_checks": ["Plane-wave PAW DFT. rev-vdW-DF2 made the structures and vibrations, from starts that learned potentials proposed, and r²SCAN+rVV10, optB88-vdW and RPBE are single points on those structures. optB88-vdW is close kin to rev-vdW-DF2, so their agreement shows little. RPBE has no dispersion, so it binds large fragments too weakly, to the slab and to each other. A star marks what is adsorbed. Energies are electronic, with no zero-point energy unless they say so. PET-MAD ran with D3 dispersion. A covered cell keeps its whole layer, and no barrier to getting through that is counted. Against 15 barriers of small molecules on Ru, Rh, Ir and NiAl, derived from measurements (three are those of functionals that match molecular beams, one of them RPBE), the mean absolute error was 0.41 eV (46% of the mean size) in rev-vdW-DF2, 0.50 (55%) in r²SCAN+rVV10, 0.35 (39%) in optB88-vdW and 0.16 (18%) in RPBE. On average rev-vdW-DF2 put the 7 from the gas 0.56 eV (77%) too low, the 5 splittings on the surface 0.29 eV (31%) too low and the 3 recombinations 0.28 eV (22%) too high. In rev-vdW-DF2, 29 differences between them of over 0.2 eV (0.87 on average) were 58% off, and 86% had the right sign. So rev-vdW-DF2 missed our pass mark (0.2 eV and 25%, with differences under 50% off and 85% right in sign). RPBE met it. Trends between faces are barely tested. No measured case had a halogen, a precursor or a large ligand, or was on Mo or a silicide. That check is of clean faces. Among spectators only two values were checked, water's binding among O on Ru and CO's barrier to burning among O on Rh (with 0.44 of a layer, against the measured 0.5), and the mean absolute error was 0.18 eV (20% of the mean size) in rev-vdW-DF2, 0.33 (37%) in r²SCAN+rVV10, 0.18 (21%) in optB88-vdW and 0.27 (30%) in RPBE. These are too few for a pass."], "members": [{"member": "none", "rev-vdW-DF2": -1.17, "r²SCAN+rVV10": -1.16, "optB88-vdW": -1.22, "RPBE": 0.32}, {"member": "(Cp)*, 5 in the cell, or 2.5 a nm² (Cp is cyclopentadienyl, C5H5)", "note": "Its own record lists doubts.", "rev-vdW-DF2": -0.16, "r²SCAN+rVV10": -0.15, "optB88-vdW": -0.42, "RPBE": 1.32}, {"member": "CH3CH(CH2)CH3*, 7 in the cell, or 3.4 a nm² (CH3CH(CH2)CH3 is isobutyl, C4H9)", "note": "Its own record lists doubts.", "rev-vdW-DF2": 0.98, "r²SCAN+rVV10": 0.94, "optB88-vdW": 0.71, "RPBE": 3.42}, {"member": "C2H5*, 11 in the cell, or 5.4 a nm²", "r²SCAN+rVV10": 0.86, "optB88-vdW": 0.56, "RPBE": 2.49}, {"member": "CH3*, 14 in the cell, or 6.9 a nm²", "rev-vdW-DF2": 0.28, "r²SCAN+rVV10": 0.32, "optB88-vdW": 0.09, "RPBE": 1.8}, {"member": "Cl*, 14 in the cell, or 6.9 a nm²", "note": "Its own record lists doubts.", "rev-vdW-DF2": -0.29, "r²SCAN+rVV10": -0.43, "optB88-vdW": -0.43, "RPBE": 2.02}, {"member": "H*, 21 in the cell, or 10.3 a nm²", "note": "Its own record lists doubts.", "rev-vdW-DF2": -0.58, "r²SCAN+rVV10": -0.46, "optB88-vdW": -0.79, "RPBE": 0.92}, {"member": "Sc*, 21 in the cell, or 10.3 a nm²", "note": "Its own record lists doubts.", "rev-vdW-DF2": -3.18, "r²SCAN+rVV10": -3.29, "optB88-vdW": -3.27, "RPBE": -1.19}, {"member": "Al*, 31 in the cell, or 15.3 a nm²", "note": "On the lowest proposed path DFT couldn't converge this step's saddle, so the barrier is only an estimate, which may be too high or too low. Its own record lists doubts. ", "rev-vdW-DF2": -0.95, "r²SCAN+rVV10": -0.76, "optB88-vdW": -1.15, "RPBE": 0.45}]}]}